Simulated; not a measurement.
{"formula": "SnMo6S8", "space_group": "R-3", "property": "relaxed structure and formation energy", "method": {"name": "r²SCAN", "program": "dft", "known_error": "On compounds other than oxides and halides in our tests, it missed measured formation enthalpies by 0.06 eV per atom and volumes by 1.6% on average. Its competing phases and elements may have used one too. Put on one zero, their energies agreed within 0.13 meV per atom in nine of ten, but about one magnetic run in fifty ended in another state."}, "notes": ["A learned potential took the relaxation's first steps, and DFT finished it. No distortion of lower symmetry was looked for, except any that an order of spins or orbitals brings, so the crystal may be unstable against one.", "The values with spin–orbit coupling rest on a further run, with no atom moved. All the others leave it out.", "The hull is built from a list of measured and predicted phases of these elements, in the same method. Most of those were relaxed by a learned potential and then loosely by DFT, which in a few left the potential's cell as it was.", "In our tests the cohesive energies of 22 transition metals missed by 0.4 eV per atom on average, and a compound carries its elements' errors in proportion.", "The states at the Fermi level are averaged over about 0.1 eV.", "A label such as S1 counts that element's sites, in the structure's order.", "The formation energy is relative to grey Sn, bcc Mo and orthorhombic S₈.", "Our list of phases has no other structure of this formula, so none was compared."], "structure": {"cell": {"a": 9.272, "c": 11.415}, "sites": [["Sn", "3a", 0, 0, 0], ["Mo", "18f", 0.0141, 0.1719, 0.4031], ["S", "6c", 0, 0, 0.2418], ["S", "18f", 0.0085, 0.3774, 0.2516]], "relaxed_in": "r²SCAN", "before_relaxation": {"source": "a calculated one from the Materials Project", "space_group": "R-3", "cell": {"a": 9.268, "c": 11.492}, "sites": [["Sn", "3a", 0, 0, 0], ["Mo", "18f", 0.0142, 0.1749, 0.4007], ["S", "6c", 0, 0, 0.2415], ["S", "18f", 0.0088, 0.3777, 0.2507]]}}, "values": {"formation_energy_eV_per_atom": -0.752, "energy_above_hull_meV_per_atom": 29, "cohesive_energy_eV_per_atom": 4.8, "band_gap_eV": 0.0, "states_at_fermi_level_per_eV_per_atom": 0.7, "unenhanced_sommerfeld_coefficient_mJ_per_K2_per_mol_of_atoms": 1.64, "density_g_per_cm3": 5.57, "volume_Å3_per_atom": 18.89, "magnetic_order": "none", "formation_energy_with_spin_orbit_eV_per_atom": -0.749, "band_gap_with_spin_orbit_eV": 0.0, "states_at_fermi_level_with_spin_orbit_per_eV_per_atom": 0.69, "dimensions_of_bonding": 3, "is_polar": false, "nearest_neighbours_Å": {"Mo–S": 2.4, "Sn–S": 2.76}, "neighbours": {"Sn": "8 S (2 at 2.76 and 6 at 3.13 Å, the nearest two 180° apart)", "Mo": "5 S at 2.40 to 2.59 Å and 5 Mo (2 at 2.66, 2 at 2.69 and 1 at 3.32 Å)", "S1": "3 Mo at 2.40 Å and 1 Sn at 2.76 Å", "S2": "4 Mo at 2.44 to 2.59 Å and 1 Sn at 3.13 Å"}, "lowest_mixture_of_other_formulas": [{"formula": "MoS2", "space_group": "P6_3/mmc", "share_of_atoms": 0.8, "formation_energy_eV_per_atom": -0.977, "structure_is_from": "the Materials Project"}, {"formula": "Mo", "share_of_atoms": 0.133}, {"formula": "Sn", "share_of_atoms": 0.067}], "energy_above_that_mixture_meV_per_atom": 29}, "measured": ["The measured bulk modulus is 84 GPa, by synchrotron diffraction under pressure, on a powder (Ehm et al., Physical Review B, 2005).", "The measured superconducting critical temperature is 14.2 K, by AC susceptibility, on a single crystal (Petrović et al., arXiv:1006.5956, 2010).", "The measured Sommerfeld coefficient is 96 mJ/K² per mole of formula units, from the heat capacity, on a single crystal (Petrović et al., arXiv:1006.5956, 2010).", "Measured: Sommerfeld coefficient 7 mJ/(K²·mol of atoms) (Chevrel phase).", "Measured: Sommerfeld coefficient 5.6 mJ/(K²·mol of atoms) (Chevrel, heat capacity).", "Measured: Sommerfeld coefficient 6.4 mJ/(K² mol of atoms) (from the heat capacity, on a single crystal).", "Measured: volume 18.54 Å³/atom (diffraction).", "Measured: volume 18.39 Å³/atom (diffraction)."], "notes_on_the_results": {"notes": ["The relaxed crystal is itself among the listed phases, one from the Materials Project, and the Materials Project or the COD lists a sample in its space group.", "No lower state came from starting with parallel or opposed spins.", "Its Fermi level lies about 0.3 eV below a gap of about 1.0 eV, with 2 holes between them for every 15 atoms."]}, "run_times": {"relaxation_and_ground_state": ["r²SCAN single point, 5 runs (15 atoms): from 5 s (108 k-points, light settings) to 15 s (324 k-points) on 4 vCPUs (AMD EPYC), summing to 59 s.", "r²SCAN single point, 7 runs (spin-polarised, light settings): from 5 s to 17 s (both of those: 15 atoms, 108 k-points) on 16 vCPUs (AMD EPYC), summing to 70 s.", "r²SCAN relaxation (15 atoms, 128 k-points, 5 steps): 3 s on one H100 GPU.", "r²SCAN single point with band energies (15 atoms, 196 k-points, bands at 136 k-points): 61 s on 4 vCPUs (Intel Xeon Platinum 8488C).", "r²SCAN single point with density of states (15 atoms, 81 k-points, 648-point k-mesh for the density of states): 34 s on 4 vCPUs (Intel Xeon 6975P-C).", "r²SCAN+SOC single point with density of states (15 atoms, 81 k-points, 648-point k-mesh for the density of states): 44 s on 16 vCPUs (Intel Xeon).", "Together these used 41 vCPU-minutes and 3 s of an H100."]}}